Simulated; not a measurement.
{"formula": "KTlCdSe2", "space_group": "C2/m", "property": "effective masses", "method": {"name": "r²SCAN+rVV10 without spin–orbit coupling or phonons, as the bare bands' conductivity masses, averaged over each edge's carriers at 300 K", "program": "The DFT code and BoltzTraP2 26.3.1", "known_error": "In our tests against HSE06 with spin–orbit coupling, r²SCAN's mean masses were 8% off for the electrons of 12 semiconductors and 13% off for the holes of nine, which were mostly too light."}, "notes": ["A carrier's mass is the harmonic mean over directions.", "The distance to the next band is the least at one k-point, among the states within 0.1 eV of the edge.", "Spin–orbit coupling on its heavy atoms can change the masses markedly.", "Coordinates of k are in the reciprocal axes of the conventional cell.", "The remaining notes are on the crystal's structure and ground state.", "The gap in r²SCAN+rVV10 is typically 20 to 30% too narrow, by our tests."], "caution": "The crystal's structure or ground state is in some doubt; see the notes after the results.", "values": {"electron_mass_mₑ": 0.59, "electron_masses_by_direction_mₑ": {"along c": 0.38, "along b": 0.42, "normal to the bc plane": 25}, "electron_density_of_states_mass_mₑ": 1.6, "effective_density_of_conduction_states_at_300_K_per_cm3": 4.9e+19, "conduction_bottom_at": "zone-boundary point k = (0.5, 0.5, −0.5)", "distance_to_the_next_conduction_band_eV": 0.6, "hole_mass_mₑ": 0.65, "hole_masses_by_direction_mₑ": {"at 10° from the normal to the ab plane": 0.32, "at 10° from a": 0.83, "along b": 3.7}, "hole_density_of_states_mass_mₑ": 1.1, "effective_density_of_valence_states_at_300_K_per_cm3": 3e+19, "valence_top_at": "zone-boundary point k = (0, 0, 0.5)", "distance_to_the_next_valence_band_eV": 0.55}, "structure": {"cell": {"a": 17.18, "b": 4.354, "c": 9.975, "beta": 123.2}, "sites": [["K", "4i", 0.2341, 0, 0.2818], ["Tl", "4i", 0.3977, 0, 0.0815], ["Cd", "4i", 0.0599, 0, 0.4192], ["Se", "4i", 0.1288, 0, 0.7367], ["Se", "4i", 0.392, 0, 0.6718]], "relaxed_in": "r²SCAN+rVV10", "starting_structure": "a calculated one from the Alexandria database"}, "ground_state": {"method": "r²SCAN+rVV10", "program": "dft", "energy_above_hull_meV_per_atom": 25, "magnetic_order": "none"}, "notes_on_the_results": {"notes": ["The remaining notes are on the crystal's structure and ground state.", "The crystal's strongest bonds, judged by their lengths, formed layers before its relaxation, and now form a three-dimensional network."]}, "run_times": {"this_property": ["r²SCAN+rVV10 single point with band energies, 5 runs (10 atoms, 36 k-points): from 10 s (bands at 58 k-points) to 18 s (bands at 259 k-points) on 16 vCPUs, summing to 66 s.", "r²SCAN+rVV10 single point with band energies (10 atoms, 36 k-points, bands at 1 k-point): 12 s on 4 vCPUs (Intel Xeon).", "BoltzTraP2, band interpolation and Boltzmann transport (10 atoms, 3 bands, 562 irreducible k-points): 5 s on 4 vCPUs (Intel Xeon).", "Together these used 19 vCPU-minutes."]}}